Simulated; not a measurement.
{"formula": "K4BiH", "space_group": "Cmcm", "property": "orbital make-up of the electronic states", "method": {"name": "r²SCAN+rVV10, with Löwdin's projections of the states", "program": "our DFT code", "known_error": "In our tests on 61 crystals, our DFT code and VASP agreed within 0.05 eV on a centre and 1 point on a share nine times in ten, but another choice of orbitals often changes a share by 10 to 60% of itself, and typically moves a centre by 0.1 eV, or by 0.3 for an early metal's d and 0.7 for a metal's p."}, "notes": ["Our DFT code projects the states on free atoms' orbitals, made orthogonal by Löwdin's method, and our own script averages over energy, so counts and shares are approximate.", "A shell's centre is the mean energy of the middle 80% of its filled states, over all its element's atoms, and its marks are the means around their 10% and 90% points. Its count includes its share of the bonds, so a formally empty shell has one too.", "Energies are from the valence-band top, and states are counted down to −12 eV, or −17 for K 3p, Bi 6s and Bi 6p. A shell may have gaps between its marks, so its centre is a mean and needn't be a level. Weight in a distant band can pull a mark far out, and the centre too.", "The shares of the highest filled and the lowest empty state are means over any states that are degenerate with them. Those within 0.3 eV can differ, since a flatter band nearby can outweigh that state.", "These states are calculated without spin–orbit coupling, which would split Bi 6p.", "The remaining notes are on the crystal's structure and ground state.", "Without spin–orbit coupling, the gap in r²SCAN+rVV10 of a compound of Pb, Bi or Po can be far wider than the real one, as it is in PbTe and Bi₂Te₃.", "With spin–orbit coupling a gap in r²SCAN+rVV10 is usually too narrow, so it needn't be nearer the real one than the gap without."], "caution": "Some of these results are doubtful; see the notes after them.", "values": {"filled_shells": {"K 3p": {"electrons_per_atom": 6.0, "centre_eV": -15.01, "lower_mark_eV": -15.2, "upper_mark_eV": -14.8}, "Bi 6s": {"electrons_per_atom": 1.8, "centre_eV": -9.06, "lower_mark_eV": -9.1, "upper_mark_eV": -9.0}, "Bi 6p": {"electrons_per_atom": 4.7, "centre_eV": -0.48, "lower_mark_eV": -0.9, "upper_mark_eV": -0.2}, "H 1s": {"electrons_per_atom": 1.6, "centre_eV": -2.65, "lower_mark_eV": -3.0, "upper_mark_eV": -1.6}}, "shares_within_0.3_eV_of_the_valence_band_top_percent": {"Bi 6p": 91, "the rest": 9}, "shares_within_0.3_eV_of_the_conduction_band_bottom_percent": {"Bi 6p": 9, "Bi 6s": 7, "H 1s": 5, "the rest": 79}, "shares_of_the_highest_filled_state_percent": {"Bi 6p": 95, "the rest": 5}, "shares_of_the_lowest_empty_state_percent": {"H 1s": 16, "Bi 6s": 13, "Bi 6p": 4, "the rest": 66}}, "structure": {"cell": {"a": 5.888, "b": 18.529, "c": 7.576}, "sites": [["K", "4a", 0, 0, 0], ["K", "4c", 0, 0.425, 0.25], ["K", "8f", 0, 0.1919, 0.0053], ["Bi", "4c", 0, 0.6268, 0.25], ["H", "4c", 0, 0.9039, 0.25]], "relaxed_in": "r²SCAN+rVV10", "starting_structure": "a calculated one from the Alexandria database"}, "ground_state": {"method": "r²SCAN+rVV10", "program": "our DFT code", "energy_above_hull_meV_per_atom": 17, "magnetic_order": "none"}, "notes_on_the_results": {"notes": ["The highest energy at which K 3p holds most of the states is −14.75 eV, and the next band begins 5.60 eV above that.", "The rest of the states lies in shells that aren't named, such as most elements' outer s, or in no orbital, as between the atoms. At the conduction-band bottom it is so large that the named shells are a poor description. Most metals' empty p shells aren't projected on, so their neighbours' counts and shares take in part of that weight."]}, "run_times": {"this_property": ["Our DFT code, r²SCAN+rVV10 single point with density of states (12 atoms, 100 k-points, 800-point k-mesh for the density of states): 29 s on 16 vCPUs (Intel Xeon)."]}}